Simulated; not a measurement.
{"formula": "Bi2Ti2O7", "space_group": "C2/m", "property": "Seebeck coefficient against doping and temperature", "of": {"carriers": "electrons"}, "method": {"name": "Boltzmann equation at a constant relaxation time, on HSE06's bands with spin–orbit coupling, as our own script fitted them to its levels and r²SCAN's", "program": "The DFT code and BoltzTraP2 26.3.1"}, "notes": ["BoltzTraP2 interpolated the bands from 199 k-points that symmetry leaves distinct, and misses further points near the edges by about 1 meV.", "Each mass is that of one parabolic band with as many electrons and the same conductivity or Seebeck coefficient.", "The values without an axis are for grains of all orientations side by side. In so low a symmetry the axes are the conductivity's principal ones, which are found anew at each doping and temperature.", "While one sign of carrier conducts, the coefficient depends on how the relaxation time changes with energy, and not on its length. The second set of values has scattering in proportion to the density of states, which in doped crystals missed measurements by more, nearly always falling short, and sometimes had the wrong sign.", "Doping only moves the Fermi level in the static crystal's bands, which is crude at 10²¹ per cm³. Phonon drag and polarons are left out, and whether the crystal can be so doped or so heated isn't calculated.", "The remaining notes are on the crystal's structure and ground state.", "With spin–orbit coupling a gap in r²SCAN is usually too narrow, so it needn't be nearer the real one than the gap without."], "caution": "Some of these results are doubtful; see the notes after them.", "structure": {"cell": {"a": 7.598, "b": 8.203, "c": 5.18, "beta": 96.2}, "sites": [["Bi", "4g", 0, 0.2845, 0], ["Ti", "4i", 0.2391, 0, 0.4594], ["O", "2c", 0, 0, 0.5], ["O", "4i", 0.3922, 0, 0.7719], ["O", "8j", 0.2254, 0.3279, 0.7408]], "relaxed_in": "r²SCAN", "starting_structure": "a calculated one from the Alexandria database"}, "values": {"net_doping_per_cm3": [1e+18, 1e+19, 1e+20, 1e+21], "seebeck_coefficient_microvolt_per_K": {"300 K": [-475, -280, -113, -46], "600 K": [-582, -385, -203, -87], "900 K": [-658, -461, -271, -120]}, "seebeck_coefficient_with_scattering_by_density_of_states_microvolt_per_K": {"300 K": [-420, -228, -69, 13], "600 K": [-508, -311, -125, 10], "900 K": [-569, -372, -179, -19]}, "seebeck_coefficient_by_axis_microvolt_per_K": {"best conducting": {"300 K": [-472, -278, -109, -53], "600 K": [-572, -375, -192, -101], "900 K": [-651, -454, -269, -137]}, "second": {"300 K": [-478, -283, -115, -49], "600 K": [-588, -391, -208, -89], "900 K": [-660, -462, -267, -120]}, "third": {"300 K": [-476, -282, -116, -33], "600 K": [-589, -393, -212, -65], "900 K": [-665, -468, -277, -96]}}, "conductivity_over_relaxation_time_1e18_per_ohm_m_s": {"300 K": [0.031, 0.31, 2.9, 20], "600 K": [0.027, 0.27, 2.5, 17], "900 K": [0.021, 0.21, 2.0, 14]}, "conductivity_over_relaxation_time_by_axis_1e18_per_ohm_m_s": {"best conducting": {"300 K": [0.039, 0.38, 3.5, 22], "600 K": [0.032, 0.32, 3.0, 19], "900 K": [0.023, 0.23, 2.2, 16]}, "second": {"300 K": [0.029, 0.29, 2.7, 20], "600 K": [0.026, 0.26, 2.4, 16], "900 K": [0.02, 0.2, 1.9, 13]}, "third": {"300 K": [0.026, 0.26, 2.5, 17], "600 K": [0.024, 0.24, 2.3, 14], "900 K": [0.019, 0.19, 1.8, 12]}}, "fermi_level_above_the_conduction_band_bottom_eV": {"300 K": [-0.08, -0.02, 0.08, 0.28], "600 K": [-0.22, -0.1, 0.04, 0.25], "900 K": [-0.4, -0.22, -0.03, 0.2]}, "conductivity_mass_in_electron_masses": {"300 K": [0.9, 0.91, 0.96, 1.4], "600 K": [1.0, 1.0, 1.1, 1.7], "900 K": [1.4, 1.4, 1.4, 2.1]}, "seebeck_mass_in_electron_masses": {"300 K": [0.87, 0.87, 0.9, 1.5], "600 K": [0.99, 1.0, 1.1, 1.5], "900 K": [1.2, 1.2, 1.2, 1.5]}, "highest_power_factor_over_relaxation_time_1e10_W_per_m_K2_s": {"300 K": 4.5, "600 K": 13, "900 K": 21}, "doping_at_that_power_factor_per_cm3": {"300 K": 6e+20, "600 K": 6e+20, "900 K": 6e+20}, "seebeck_coefficient_at_that_power_factor_microvolt_per_K": {"300 K": -56, "600 K": -110, "900 K": -152}, "with_a_coefficient_of_at_least_100_microvolt_per_K": {"highest_power_factor_over_relaxation_time_1e10_W_per_m_K2_s": {"300 K": 3.8}, "doping_at_that_power_factor_per_cm3": {"300 K": 8e+19}, "seebeck_coefficient_at_that_power_factor_microvolt_per_K": {"300 K": -129}}, "gap_of_these_bands_eV": 3.44}, "ground_state": {"method": "r²SCAN", "program": "dft", "energy_above_hull_meV_per_atom": 47, "magnetic_order": "none"}, "notes_on_the_results": {"notes": ["The bands are r²SCAN's, corrected by a fit to HSE06's own levels at 51 k-points. Near the edges the fit misses a point that is left out of it by about 2 meV, on average.", "The bands have a gap of 3.44 eV, against a gap of 2.79 eV in r²SCAN with spin–orbit coupling.", "Within 0.3 eV of their bottom, the conduction bands have minima at the zone-boundary point k = (0, 0, 0.5) (one valley) and at the zone-boundary point k = (0, 1, 0) (one valley, 0.18 eV higher). Here k is in the reciprocal axes of the conventional cell. Valleys with a barrier of under 15 meV between them count as one.", "The highest power factor is sought among the dopings of 10¹⁷ to 10²¹ per cm³ that give the coefficient the carriers' own sign, and leave the Fermi level within 0.5 eV of the gap. At 300 K its coefficient is under 100 μV/K in size, so the carriers' own conduction of heat would leave a poor thermoelectric.", "The remaining notes are on the crystal's structure and ground state.", "Another structure of this formula, one from the Materials Project in space group Pna2_1, lies 29 meV per atom below the crystal.", "Without spin–orbit coupling, a wide gap in r²SCAN of an oxide of Bi is typically within about 10% of the measured edge of absorption."], "on_the_method": {"known_error": "In our only tests with gaps over 1 eV in r²SCAN, on three oxides and TiCoSb, whose gaps reach 2.2 eV, it fell short of all 14 measured coefficients, typically by a third."}}, "run_times": {"this_property": ["r²SCAN+SOC single point with band energies, 5 runs (11 atoms, 54 k-points): from 8 s (bands at 5 k-points) to 26 s (bands at 93 k-points) on 16 vCPUs (AMD EPYC), summing to 80 s.", "Gaussian-process model of a hybrid's correction to the bands, 3 runs: 1 s each on 4 vCPUs (AMD EPYC), summing to 3 s.", "HSE06+SOC single point with band energies, 2 runs (11 atoms, 24 k-points, light settings): 93 s (bands at 18 k-points) and 1.9 min (bands at 22 k-points) on 16 vCPUs (AMD EPYC).", "BoltzTraP2, band interpolation and Boltzmann transport (11 atoms, 6 bands, 199 irreducible k-points): 5 s on 4 vCPUs (AMD EPYC).", "BoltzTraP2, band interpolation and search for valleys (11 atoms, 6 bands, 199 irreducible k-points): 2 s on 4 vCPUs (AMD EPYC).", "Together these used 77 vCPU-minutes."]}}